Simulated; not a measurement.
{"formula": "Ce4Ni6Al23", "space_group": "C2/m", "property": "Bader charges", "method": {"name": "r²SCAN, with Bader's analysis of the density", "program": "our DFT code", "known_error": "In our tests on over 100 crystals, our DFT code's and VASP's mean charges of an element differed by 0.01 e in the median, and by about 0.3 e at most, in perchlorates, where our DFT code's match a calculation with all the electrons."}, "notes": ["Sites are numbered by element in the order of the structure's list, and are given only where an element's atoms differ by 0.05 e or more.", "A Bader charge is not an oxidation state: in a salt it's usually smaller, and in an alloy it also counts how the atoms share the space.", "Our own script averages the atoms' charges, and gives any maximum of the density on a bond between two like atoms of a non-metal or metalloid to those atoms.", "Electrons between the atoms, as in an electride, count as an atom's unless the density has a maximum there.", "The remaining notes are on the crystal's structure and ground state.", "r²SCAN leaves the 4f electron of trivalent Ce at the Fermi level, which can make an insulator a metal. A partly filled 4f shell has several states in r²SCAN, and a calculation can end in one that is up to 0.1 eV per atom above the lowest.", "r²SCAN can give a metal moments that are too large, or that the real one lacks, and can choose the wrong order."], "structure": {"cell": {"a": 15.991, "b": 4.102, "c": 18.238, "beta": 113.23}, "sites": [["Ce", "4i", 0.2653, 0, 0.7168], ["Ce", "4i", 0.4292, 0, 0.0926], ["Ni", "4i", 0.0073, 0, 0.6316], ["Ni", "4i", 0.2268, 0, 0.8972], ["Ni", "4i", 0.31, 0, 0.4335], ["Al", "2a", 0, 0, 0], ["Al", "4i", 0.0816, 0, 0.1882], ["Al", "4i", 0.0906, 0, 0.7765], ["Al", "4i", 0.0901, 0, 0.5463], ["Al", "4i", 0.1427, 0, 0.3595], ["Al", "4i", 0.2043, 0, 0.0218], ["Al", "4i", 0.2547, 0, 0.5453], ["Al", "4i", 0.2768, 0, 0.177], ["Al", "4i", 0.3758, 0, 0.9036], ["Al", "4i", 0.3931, 0, 0.3414], ["Al", "4i", 0.4296, 0, 0.5612], ["Al", "4i", 0.4689, 0, 0.7183]], "relaxed_in": "r²SCAN", "starting_structure": "a calculated one from the Materials Project"}, "values": {"mean_charges_e": {"Ce": 1.12, "Ni": -3.59, "Al": 0.74}, "charges_of_unlike_sites_e": {"Ni1": -3.39, "Ni2": -3.52, "Ni3": -3.88, "Al1": -0.36, "Al2": -0.27, "Al3": 0.84, "Al4": 1.38, "Al5": 0.7, "Al6": 1.08, "Al7": 1.4, "Al8": 0.69, "Al9": 0.32, "Al10": 1.05, "Al11": 1.35, "Al12": 0.18}, "mean_basin_volumes_Å3": {"Ce": 20.9, "Ni": 27.5, "Al": 13.1}}, "ground_state": {"method": "r²SCAN", "program": "our DFT code", "energy_above_hull_meV_per_atom": 0, "magnetic_order": "antiferromagnetic"}, "run_times": {"this_property": ["Our DFT code, r²SCAN single point with Bader charges (66 atoms, 144 k-points, spin-polarised): 17 min on 16 vCPUs (AMD EPYC)."]}}